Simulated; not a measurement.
{"material": "amorphous Bi₄₄Te₅₆ oxide", "nominal_atomic_percent": {"Bi": 15.83, "O": 64.03, "Te": 20.14}, "how_its_cells_were_made": "The learned potential PET-MAD-S 1.6 cooled 6 melts of about 101 atoms (starting temperature 3200 to 4200 K) at 71 to 92 K/ps, with its pressure corrected to DFT's, to 45% of their starting temperature, and then to 300 K in a few ps. VASP, in r²SCAN+rVV10 without spin, then relaxed each glass's atoms and volume at 0 K. Springs kept the hot anions from pairing. So fast a quench leaves more disorder than a real glass has, and the composition may really crystallise or unmix.", "cells": 6, "density": {"method": "The volume that VASP's r²SCAN+rVV10 gave after the learned potential's quench.", "known_error": "It was 4% from the measured density (root mean square) in 45 oxide glasses and dense films.", "g_per_cm3": 6.92}, "thermal_conductivity": {"method": "Calculated by the harmonic theory of Allen and Feldman, in r²SCAN+rVV10 without spin, by our plane-wave PAW DFT code. That relaxed each cell's atoms again at its volume, to 0.003 eV/Å, and found its force constants by perturbation theory, at 500 eV and Γ. They were interpolated to 4×4×4 wavevectors, with the long-ranged forces of the Born charges. A mode's diffusivity sums its couplings to the others by the heat flux, and we gave that sum's delta function a Gaussian's standard deviation of 0.78 to 0.82 meV, which is four spacings of the lower half of the modes. The modes have Bose–Einstein statistics, and the structure is frozen at every temperature. Anharmonicity, the long free paths of sound waves, any electrons' heat and a film's interfaces are left out.", "known_error": "It usually reads low, and it failed its check on films. For about 55 bulk oxide glasses at room temperature, it gave a median 0.8 of the measured value, and 0.65 to 1.1 for eight in ten. About a quarter of those were measured as diffusivities, which we multiplied by our own heat capacities. For 19 oxide and nitride films the median was 0.8 too, but that range was 0.5 to 1.6, and it predicted the changes between one laboratory's films no better than assuming none. In–Zn and In–Ga–Zn oxides read 0.45 to 0.75, and no oxide of Hf or Zr could be checked. Other temperatures are nearly unchecked, and the cold values can be much lower still, as Si₃N₄'s was at 100 K.", "numerical_tests": "In tests on three to fourteen oxide cells each, other k-points, a higher cutoff or HSE06 moved the value at 300 K by under 2%. Twice the atoms moved Al₂O₃'s by 2%, and SiO₂'s by −1 ± 8%. VASP's force constants, with our own sum, agreed within 3% in two cells.", "cautions": ["Some of these results are doubtful; see the notes after them."], "at_300_k_w_per_m_k": 0.464, "its_standard_error_over_the_cells": 0.02, "by_cell_at_300_k_w_per_m_k": {"1": 0.475, "2": 0.514, "3": 0.466, "4": 0.468, "5": 0.467, "6": 0.393}, "thermal_diffusivity_at_300_k_mm2_per_s": 0.229, "by_temperature_w_per_m_k": {"100 K": 0.271, "150 K": 0.346, "200 K": 0.399, "250 K": 0.437, "300 K": 0.464, "400 K": 0.497, "500 K": 0.516, "600 K": 0.527}, "notes_on_the_results": {"cautions": ["In cells 1 and 6, some interpolated modes away from Γ are imaginary, and are left out."]}}, "minimum_thermal_conductivity": {"method": "Cahill and Pohl's formula, for comparison, with the speeds of sound from Voigt's averages of VASP's r²SCAN+rVV10 elastic constants. For those a learned potential proposed how the ions follow a strain.", "known_error": "For about 75 oxides and nitrides, the value at 300 K was a median 1.0 times the measured one, and 0.7 to 1.6 for eight in ten. Such cells' Young's moduli average about a fifth under the measured ones, so the speeds are probably a tenth low.", "longitudinal_and_transverse_speeds_km_per_s": [2.81, 1.58], "at_300_k_w_per_m_k": 0.49, "at_high_temperature_w_per_m_k": 0.51}, "thermodynamics": {"method": "Our harmonic sums over the same r²SCAN+rVV10 modes of our DFT code, at constant volume.", "known_error": "They weren't checked against measurements. They leave out anharmonicity, expansion, the glass transition and the configurational entropy.", "heat_capacity_j_per_g_k": {"100 K": 0.157, "150 K": 0.209, "200 K": 0.246, "250 K": 0.273, "300 K": 0.293, "400 K": 0.317, "500 K": 0.331, "600 K": 0.339}, "vibrational_entropy_at_300_k_j_per_k_and_mole_of_atoms": 26.9, "zero_point_energy_mev_per_atom": 55.9}, "vibrations": {"method": "Our sums over the same harmonic r²SCAN+rVV10 modes and Allen–Feldman diffusivities of our DFT code, with the cells pooled. A participation ratio is 1 where all atoms share a mode's energy equally.", "known_error": "They weren't checked against measurements. In four cells of various glasses, VASP's wavenumbers agreed within about 5 cm⁻¹ (root mean square). So small a cell describes the lowest band poorly, and overstates a localised mode's participation ratio.", "columns": ["per cent of the modes", "their mean diffusivity in mm²/s", "per cent of the conductivity at 300 K", "their mean participation ratio at Γ", "per cent of the infrared intensity at Γ, by the Born charges of every cell"], "by_wavenumber_per_cm": {"0 to 50": [7.1, 0.402, 15.3, 0.25, 0.7], "50 to 100": [13.8, 0.249, 18.3, 0.28, 2.9], "100 to 150": [12.0, 0.211, 13.2, 0.35, 4.8], "150 to 200": [10.0, 0.191, 9.7, 0.36, 5.1], "200 to 250": [7.6, 0.191, 7.1, 0.31, 7.5], "250 to 300": [7.1, 0.212, 7.0, 0.29, 10.9], "300 to 350": [6.7, 0.242, 7.2, 0.28, 11.2], "350 to 400": [6.0, 0.226, 5.7, 0.24, 9.0], "400 to 450": [5.1, 0.205, 4.0, 0.19, 6.8], "450 to 500": [3.6, 0.205, 2.7, 0.14, 4.7], "500 to 550": [2.8, 0.158, 1.4, 0.11, 4.7], "550 to 600": [3.4, 0.185, 1.8, 0.12, 7.9], "600 to 650": [4.4, 0.203, 2.4, 0.17, 11.0], "650 to 700": [3.8, 0.254, 2.3, 0.18, 7.4], "700 to 750": [4.4, 0.157, 1.5, 0.13, 3.5], "750 to 800": [2.1, 0.068, 0.3, 0.06, 1.8], "800 to 850": [0.1, 0.013, 0.0, 0.02, 0.0]}}, "dielectric_response": {"method": "Perturbation theory in r²SCAN+rVV10 by our DFT code, on a shifted 2×2×2 mesh, with the ions' part from the harmonic modes at Γ. One soft mode can dominate that part in a cell, so these are medians over every cell.", "known_error": "These weren't themselves checked against measurements. In 356 oxide cells both constants were a median 2% above those of a method in VASP, whose static constant erred by about 25% against measured oxides. That one was 1.6 to 1.8 times too high for five of nine films with much La or Zr, and only 0.4 to 0.6 of the four highest measured constants, those of Nb₂O₅, SrTa₂O₆, LaLuO₃ and a bismuth borate.", "electronic_dielectric_constant": 4.81, "static_dielectric_constant": 27.2, "mean_born_charges_e": {"Bi": 4.32, "O": -2.34, "Te": 4.05}}, "run_times": ["r²SCAN+rVV10 relaxation, perturbation theory with a field and Allen–Feldman sums in our DFT code, 6 runs (100 to 103 atoms): 659 to 993 s each on 16 vCPUs (AMD EPYC)."]}